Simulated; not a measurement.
{"formula": "Cs4Re6S13", "space_group": "C2/c", "property": "refractive index and optical absorption", "method": {"name": "r²SCAN+rVV10 by independent particles, moved to HSE06's gap, without excitons, local fields, phonons or spin–orbit coupling", "program": "dft", "known_error": "In our tests on 54 crystals with direct gaps over 1.2 eV, it missed the refractive index measured below the gap by 3% on average, while Abbe numbers were about a quarter too high, and absorption near the edge was often only half the measured."}, "notes": ["If p, d or f levels of Re form a band edge, spin–orbit coupling mixes them, which can brighten a weak or forbidden transition, though not one that parity forbids.", "The onsets share the error of HSE06's gap. In our tests on 150 semiconductors to which it gave 1 to 4 eV, HSE06 missed the measured gap by 0.3 eV on average, and was up to about 1 eV too narrow in ionic ones.", "Coordinates of k are in the reciprocal axes of the conventional cell.", "The remaining notes are on the crystal's structure and ground state.", "The gap in r²SCAN+rVV10 is typically 20 to 30% too narrow, by our tests."], "caution": "Some of these results are doubtful; see the notes after them.", "values": {"refractive_index_at_long_wavelengths": 2.67, "electronic_permittivity": 7.12, "refractive_index_at_589_nm": 2.96, "refractive_index_at_589_nm_by_polarisation": {"along b": 2.88, "at 12° from a": 2.96, "at 23° from c": 3.03}, "birefringence_at_long_wavelengths": 0.081, "birefringence_at_589_nm": 0.151, "abbe_number": null, "onset_of_direct_absorption_at_1_per_μm_eV": 2.35, "onset_above_band_gap_eV": 0.15, "onset_of_direct_absorption_at_10_per_μm_eV": 2.9, "direct_absorption_at_589_nm_per_μm": 0, "efficiency_of_an_ideal_solar_cell_0.5_μm_thick_by_direct_absorption_percent": 14.7}, "structure": {"cell": {"a": 9.989, "b": 17.112, "c": 13.626, "beta": 100.75}, "sites": [["Cs", "8f", 0.2033, 0.0194, 0.2769], ["Cs", "8f", 0.2184, 0.3781, 0.419], ["Re", "8f", 0.1326, 0.2153, 0.079], ["Re", "8f", 0.1415, 0.2048, 0.89], ["Re", "8f", 0.1511, 0.3422, 0.9773], ["S", "4e", 0, 0.8609, 0.25], ["S", "8f", 0.0077, 0.464, 0.937], ["S", "8f", 0.0418, 0.1799, 0.3268], ["S", "8f", 0.0482, 0.2614, 0.5518], ["S", "8f", 0.1319, 0.0899, 0.9946], ["S", "8f", 0.1481, 0.3431, 0.1535], ["S", "8f", 0.1659, 0.3235, 0.8043]], "relaxed_in": "r²SCAN+rVV10", "starting_structure": "a measured one from the Crystallography Open Database"}, "ground_state": {"method": "r²SCAN+rVV10", "program": "dft", "energy_above_hull_meV_per_atom": 0, "magnetic_order": "none"}, "notes_on_the_results": {"notes": ["Every transition is moved up by 0.62 eV, which makes the least direct gap 2.20 eV, as in HSE06. That is also its band gap.", "The transition across r²SCAN+rVV10's least direct gap, at the zone-boundary point k = (0, 1, 0), is weak: its Kane energy 2|p|²/m is 0.01 eV, as a mean over polarisations. The first transition at that point whose mean Kane energy is 1 eV or more lies 1.03 eV higher.", "The polarisations' onsets lie close together: their spread, from where one reaches 1 per μm to where all do, is 0.02 eV.", "Up to 9 eV, the mean ε₂, smoothed by 0.1 eV, has peaks of 8.8 at 4.0 eV, 8.1 at 5.5 eV, 8.0 at 6.9 eV and 5.2 at 8.5 eV.", "The mean index rises by 0.3542 from 656 to 486 nm, for an Abbe number of 5.5, which doesn't count, since the crystal absorbs at or near those wavelengths.", "Sunlight (AM1.5G) offers 10.7 mA/cm² above the band gap of 2.20 eV, of which a film 500 nm thick on a mirror, with no reflection at its front, absorbs 8.4. With only the radiative loss of a perfect absorber with that gap, a film's efficiency would be 14.7%.", "Spin–orbit coupling, which is left out, narrows the least direct gap by 0.07 eV, and may move the onsets by as much."]}, "run_times": {"this_property": ["HSE06 single point with band energies (46 atoms, 5 k-points, bands at 5 k-points): 59 s on 32 vCPUs (AMD EPYC).", "r²SCAN+rVV10 single point with independent-particle optics (46 atoms, 18 k-points, 471 bands, k·p interpolation between the k-points): 2.0 min on 16 vCPUs (AMD EPYC).", "r²SCAN+rVV10 single point with independent-particle optics (46 atoms, 18 k-points, 1 k-point for the optics, 139 empty bands): 44 s on 16 vCPUs (AMD EPYC).", "Together these used 76 vCPU-minutes."]}}